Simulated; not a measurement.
{"formula": "Ba2Sr7Ca3", "space_group": "P2/m", "property": "relaxed structure and formation energy", "method": {"name": "r²SCAN", "program": "dft", "known_error": "On alloys and other crystals with few anions or none in our tests, it missed measured formation enthalpies by 0.05 eV per atom and volumes by 1.5% on average. Its competing phases and elements may have used any of our builds. Put on one zero, their energies agreed within 0.13 meV per atom in nine of ten, but about one magnetic run in fifty ended in another state."}, "notes": ["A learned potential took the relaxation's first steps, and DFT finished it. No distortion of lower symmetry was looked for, except any that an order of spins or orbitals brings, so the crystal may be unstable against one.", "The hull is built from a list of measured and predicted phases of these elements, in the same method. Most of those were relaxed by a learned potential and then loosely by DFT, which in a few left the potential's cell as it was.", "The states at the Fermi level are averaged over about 0.1 eV.", "A label such as Sr1 counts that element's sites, in the structure's order.", "The formation energy is relative to bcc Ba, fcc Sr (ferromagnetic in r²SCAN, unlike the real metal; the moments lower that metal by about 8 meV per Sr atom) and fcc Ca.", "Our list of phases has no other structure of this formula, so none was compared."], "caution": "Some of these results are doubtful; see the notes after them.", "structure": {"cell": {"a": 7.371, "b": 4.196, "c": 21.845, "beta": 92.96}, "sites": [["Ba", "2m", 0.2186, 0, 0.3366], ["Sr", "1b", 0, 0.5, 0], ["Sr", "2m", 0.1473, 0, 0.8416], ["Sr", "2m", 0.2543, 0, 0.5382], ["Sr", "2n", 0.3525, 0.5, 0.1586], ["Ca", "1d", 0.5, 0, 0], ["Ca", "2n", 0.2923, 0.5, 0.6944]], "relaxed_in": "r²SCAN", "before_relaxation": {"source": "a calculated one from the Alexandria database", "space_group": "P2/m", "cell": {"a": 7.248, "b": 4.144, "c": 21.597, "beta": 93.32}, "sites": [["Ba", "2m", 0.2182, 0, 0.3381], ["Sr", "1b", 0, 0.5, 0], ["Sr", "2m", 0.1437, 0, 0.8425], ["Sr", "2m", 0.2566, 0, 0.5382], ["Sr", "2n", 0.3559, 0.5, 0.1586], ["Ca", "1d", 0.5, 0, 0], ["Ca", "2n", 0.2865, 0.5, 0.6949]]}}, "values": {"formation_energy_eV_per_atom": 0.045, "energy_above_hull_meV_per_atom": 58, "cohesive_energy_eV_per_atom": 1.86, "band_gap_eV": 0.0, "states_at_fermi_level_per_eV_per_atom": 0.64, "unenhanced_sommerfeld_coefficient_mJ_per_K2_per_mol_of_atoms": 1.52, "density_g_per_cm3": 2.48, "volume_Å3_per_atom": 56.23, "magnetic_order": "ferromagnetic", "kind_of_order_is_decided_in_this_method": false, "net_moment_μB_per_formula_unit": 0.98, "dimensions_of_bonding": 3, "is_polar": false, "nearest_neighbours_Å": {"Sr–Ca": 4.0, "Sr–Sr": 4.03, "Ba–Ba": 4.2, "Ca–Ca": 4.2}, "neighbours": {"Ba": "2 Ba at 4.20 Å, 4 Ca (2 at 4.26 and 2 at 4.33 Å) and 6 Sr at 4.40 to 4.63 Å", "Sr1": "8 Sr (2 at 4.20, 2 at 4.22 and 4 at 4.24 Å) and 4 Ca at 4.24 Å [cuboctahedron]", "Sr2": "3 Ca (2 at 4.03 and 1 at 4.22 Å), 8 Sr (2 at 4.20 and 6 at 4.24 Å) and 1 Ba at 4.62 Å [cuboctahedron]", "Sr3": "2 Ca at 4.00 Å, 4 Sr (1 at 4.03, 1 at 4.07 and 2 at 4.20 Å) and 3 Ba (1 at 4.40, 1 at 4.54 and 1 at 4.63 Å)", "Sr4": "3 Ca (1 at 4.04 and 2 at 4.24 Å), 7 Sr (2 at 4.20, 1 at 4.22 and 4 at 4.24 Å) and 2 Ba at 4.57 Å [cuboctahedron]", "Ca1": "2 Ca at 4.20 Å and 10 Sr (2 at 4.22 and 8 at 4.24 Å) [cuboctahedron]", "Ca2": "5 Sr (2 at 4.00, 2 at 4.03 and 1 at 4.04 Å), 2 Ca at 4.20 Å and 4 Ba (2 at 4.26 and 2 at 4.33 Å)"}, "lowest_mixture_of_other_formulas": [{"formula": "Sr2Ca", "space_group": "P-3m1", "share_of_atoms": 0.75, "formation_energy_eV_per_atom": -0.01, "structure_is_from": "our own calculations"}, {"formula": "BaSr", "space_group": "C2/m", "share_of_atoms": 0.136, "formation_energy_eV_per_atom": -0.016, "structure_is_by_analogy": true}, {"formula": "Ba13Sr2", "space_group": "P-1", "share_of_atoms": 0.114, "formation_energy_eV_per_atom": -0.022, "structure_is_from": "Alexandria"}], "energy_above_that_mixture_meV_per_atom": 58}, "notes_on_the_results": {"notes": ["The magnetic order is undecided, since a rougher run with opposed spins, which are slight within the atomic spheres, ended near or below parallel spins and wasn't followed up. DFT often gives a metal weak moments that the real one lacks, so this one's may not be real.", "In its magnetic order, a distortion shifts atoms by up to 0.02 Å, which is averaged out in the structure that is given."]}, "run_times": {"relaxation_and_ground_state": ["The learned potential PET-MAD, first guess at the structure, which DFT may not use (12 atoms): 16 s on 4 vCPUs (AMD EPYC).", "r²SCAN single point, 3 runs (12 atoms): from 24 s (56 k-points, light settings) to 1.8 min (18 k-points, spin-polarised) on 4 vCPUs (Intel Xeon), summing to 2.6 min.", "r²SCAN single point, 21 runs (spin-polarised, light settings): from 26 s (24 atoms, 30 k-points) to 3.4 min (24 atoms, 42 k-points) on 16 vCPUs, summing to 27 min.", "r²SCAN relaxation, 10 runs: from 24 s (12 atoms, 144 k-points, 2 steps) to 6.6 min (12 atoms, 70 k-points, spin-polarised, 7 steps) on 16 vCPUs, summing to 29 min.", "r²SCAN single point with band energies (12 atoms, 144 k-points, bands at 114 k-points, spin-polarised): 2.3 min on 16 vCPUs (AMD EPYC).", "Together these used 16 vCPU-hours."]}}